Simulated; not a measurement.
{"formula": "Sr3Zn4Ge4", "space_group": "Immm", "property": "relaxed structure and formation energy", "method": {"name": "r²SCAN", "program": "dft", "known_error": "On alloys and other crystals with few anions or none in our tests, it missed measured formation enthalpies by 0.05 eV per atom and volumes by 1.5% on average. Its competing phases and elements may have used one too. Put on one zero, their energies agreed within 0.13 meV per atom in nine of ten, but about one magnetic run in fifty ended in another state."}, "notes": ["A learned potential took the relaxation's first steps, and DFT finished it. No distortion of lower symmetry was looked for, except any that an order of spins or orbitals brings, so the crystal may be unstable against one.", "The hull is built from a list of measured and predicted phases of these elements, in the same method. Most of those were relaxed by a learned potential and then loosely by DFT, which in a few left the potential's cell as it was.", "The states at the Fermi level are averaged over about 0.1 eV.", "A label such as Sr1 counts that element's sites, in the structure's order.", "The formation energy is relative to fcc Sr (ferromagnetic in r²SCAN, unlike the real metal; the moments lower that metal by about 8 meV per Sr atom), hcp Zn and diamond Ge.", "Our list of phases has no other structure of this formula, so none was compared."], "structure": {"cell": {"a": 4.319, "b": 4.499, "c": 25.321}, "sites": [["Sr", "2a", 0, 0, 0], ["Sr", "4j", 0.5, 0, 0.1497], ["Zn", "4i", 0, 0, 0.2506], ["Zn", "4j", 0.5, 0, 0.4042], ["Ge", "4i", 0, 0, 0.4501], ["Ge", "4j", 0.5, 0, 0.306]], "relaxed_in": "r²SCAN", "before_relaxation": {"source": "a calculated one from the Alexandria database", "space_group": "Immm", "cell": {"a": 4.369, "b": 4.501, "c": 25.653}, "sites": [["Sr", "2a", 0, 0, 0], ["Sr", "4j", 0.5, 0, 0.1492], ["Zn", "4i", 0, 0, 0.2503], ["Zn", "4j", 0.5, 0, 0.4042], ["Ge", "4i", 0, 0, 0.4505], ["Ge", "4j", 0.5, 0, 0.3063]]}}, "values": {"formation_energy_eV_per_atom": -0.529, "energy_above_hull_meV_per_atom": 6, "cohesive_energy_eV_per_atom": 2.96, "band_gap_eV": 0.0, "states_at_fermi_level_per_eV_per_atom": 0.26, "unenhanced_sommerfeld_coefficient_mJ_per_K2_per_mol_of_atoms": 0.62, "density_g_per_cm3": 5.5, "volume_Å3_per_atom": 22.36, "magnetic_order": "none", "dimensions_of_bonding": 3, "is_polar": false, "nearest_neighbours_Å": {"Zn–Ge": 2.45, "Sr–Ge": 3.31, "Sr–Zn": 3.31}, "neighbours": {"Sr1": "4 Zn at 3.31 Å and 8 Ge at 3.36 Å", "Sr2": "6 Ge (4 at 3.31 and 2 at 3.38 Å) and 8 Zn (2 at 3.35, 2 at 3.38 and 4 at 3.40 Å) [1 more Ge at 3.96 Å]", "Zn1": "4 Ge (2 at 2.58 and 2 at 2.67 Å), 4 Zn at 3.12 Å and 4 Sr (2 at 3.35 and 2 at 3.38 Å)", "Zn2": "3 Ge (2 at 2.45 and 1 at 2.49 Å) and 6 Sr (2 at 3.31 and 4 at 3.40 Å)", "Ge1": "2 Zn at 2.45 Å, 1 Ge at 2.53 Å and 6 Sr (4 at 3.36 and 2 at 3.38 Å)", "Ge2": "5 Zn (1 at 2.49, 2 at 2.58 and 2 at 2.67 Å) and 4 Sr at 3.31 Å [1 more Sr at 3.96 Å]"}, "lowest_mixture_of_other_formulas": [{"formula": "SrZnGe", "space_group": "P6_3/mmc", "share_of_atoms": 0.545, "formation_energy_eV_per_atom": -0.63, "structure_is_by_analogy": true}, {"formula": "SrZn2Ge2", "space_group": "I4/mmm", "share_of_atoms": 0.455, "formation_energy_eV_per_atom": -0.42, "structure_is_from": "the Materials Project"}], "energy_above_that_mixture_meV_per_atom": 6}, "notes_on_the_results": {"notes": ["The relaxed crystal is itself among the listed phases, one from Alexandria.", "No lower state came from starting with parallel spins.", "Its electrons could fill whole bands, but these overlap the next by at least 1.70 eV."]}, "run_times": {"relaxation_and_ground_state": ["The learned potential PET-MAD, first guess at the structure, which DFT may not use (11 atoms): 10 s on 4 vCPUs (Intel Xeon).", "r²SCAN single point, 4 runs (11 atoms): from 13 s (128 k-points, light settings) to 25 s (128 k-points, spin-polarised, light settings) on 4 vCPUs (AMD EPYC), summing to 81 s.", "r²SCAN single point (11 atoms, 432 k-points): 11 s on 16 vCPUs (AMD EPYC).", "r²SCAN relaxation (11 atoms, 144 k-points, 5 steps): 13 s on 16 vCPUs (AMD EPYC).", "r²SCAN single point with band energies (11 atoms, 200 k-points, bands at 171 k-points): 24 s on 16 vCPUs (AMD EPYC).", "Together these used 19 vCPU-minutes."]}}